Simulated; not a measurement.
{"formula": "Ca3FeAlHf2SiO12", "space_group": "I-42d", "property": "magnetic ground state among collinear orders", "method": {"name": "r²SCAN+U (U = 2.5 eV on Fe)", "program": "dft", "known_error": "On oxides and halides with a U in our tests, it told rightly whether a magnet has a net moment or is an antiferromagnet in 158 of 184, missed measured ordered moments by 0.3 μB on average, and gave an order to 10 of 11 that really have none. Its competing phases and elements may have used any of our builds. Put on one zero, their energies agreed within 0.13 meV per atom in nine of ten, but about one magnetic run in fifty ended in another state."}, "notes": ["The moments are spins alone, and a site's is that within a sphere whose radius is about 0.4 of its atom's shortest bond.", "A label such as O1 counts that element's sites, in the structure's order.", "The values with spin–orbit coupling rest on a further run, with no atom moved and the spins started along c. All the others leave it out.", "In our tests on oxides, the gap in r²SCAN with a U missed measured ones by 0.5 eV on average, and was about as often too wide as too narrow."], "caution": "Some of these results are doubtful; see the notes after them.", "structure": {"cell": {"a": 12.568, "c": 12.394}, "sites": [["Ca", "8c", 0, 0, 0.2501], ["Ca", "8d", 0.1231, 0.25, 0.125], ["Ca", "8d", 0.6265, 0.25, 0.125], ["Fe", "8d", 0.3743, 0.25, 0.125], ["Al", "8d", 0.8745, 0.25, 0.125], ["Hf", "16e", -0.0004, 0.248, 0.8752], ["Si", "4a", 0, 0, 0], ["Si", "4b", 0, 0, 0.5], ["O", "16e", 0.0265, 0.1896, 0.7216], ["O", "16e", 0.0341, 0.6984, 0.0285], ["O", "16e", 0.0417, 0.0947, 0.4191], ["O", "16e", 0.0469, 0.5912, 0.3317], ["O", "16e", 0.1525, 0.7255, 0.8201], ["O", "16e", 0.1526, 0.2164, 0.9226]], "relaxed_in": "r²SCAN+U (U = 2.5 eV on Fe)", "starting_structure": "a calculated one from the Materials Project"}, "values": {"magnetic_order": "antiferromagnetic", "kind_of_order_is_decided_in_this_method": true, "net_moment_μB_per_formula_unit": 0.0, "site_moments_μB": {"Fe": [3.78, -3.78], "O1": [0.14, -0.14], "O5": [0.15, -0.15]}, "with_spin_orbit": {"sizes_of_spin_moments_μB": {"Fe": 3.78}}, "without_it_on_the_same_k_points": {"sizes_of_spin_moments_μB": {"Fe": 3.78}}, "list_of_orders": [{"order": "the ground state's order (spins opposed in all of the Fe–Fe pairs at 5.86 Å, none at 6.94 Å and none at 7.03 Å)", "energy_meV_per_magnetic_atom": -9.0}, {"order": "spins opposed in half of the Fe–Fe pairs at 5.86 Å, all at 6.94 Å and all at 7.03 Å", "energy_meV_per_magnetic_atom": -4.9}, {"order": "spins opposed in half of the Fe–Fe pairs at 5.86 Å, none at 6.94 Å and all at 7.03 Å", "energy_meV_per_magnetic_atom": -4.7}, {"order": "spins opposed in half of the Fe–Fe pairs at 5.86 Å, all at 6.94 Å and none at 7.03 Å", "energy_meV_per_magnetic_atom": -4.7}, {"order": "parallel spins", "energy_meV_per_magnetic_atom": 0}]}, "ground_state": {"method": "r²SCAN+U", "program": "dft", "energy_above_hull_meV_per_atom": 0}, "notes_on_the_results": {"notes": ["By their coarse meshes of k-points, the list's energies can be several meV off.", "Spins are opposed in all of the Fe–Fe pairs at 5.86 Å and in none at 6.94 Å. The spins form alternating (001) layers, 3.1 Å apart.", "This is the lowest state found from seven collinear starts. The list's distances and energies, per Fe, are from rougher runs with fewer k-points, on the structure relaxed from parallel spins. With the full k-points, and relaxed only where that promised a gain, this state lies 9.0 meV per Fe below parallel spins. Relaxing this order promised next to no gain, so its structure is the one to which the parallel start relaxed. The list leaves out further states, from −4.7 up."]}}